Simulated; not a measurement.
{"formula": "Ba3AgNb2O9", "space_group": "C2/m", "property": "magnetic ordering temperature, exchange couplings and magnons", "method": {"name": "r²SCAN fit to collinear orders' energies, with a classical Monte Carlo", "program": "The DFT code and UppASD 6.0.2", "known_error": "Our tests had too few crystals with such spins to give its error."}, "notes": ["The couplings are from the energies of collinear orders, with the relaxed crystal held. 21 runs were made, in cells of up to 60 atoms. The k-meshes have 24 to 60 points.", "The Curie–Weiss temperature is much rougher than an ordering temperature, and can have the wrong sign where couplings compete.", "With the same couplings, quantum spins S would have mean-field and Curie–Weiss temperatures (S + 1)/S times as large as these classical ones.", "The remaining notes are on the crystal's structure and ground state.", "r²SCAN can choose the wrong magnetic order, or give one to a crystal that really has none."], "caution": "Some of these results are doubtful; see the notes after them.", "structure": {"cell": {"a": 10.348, "b": 5.785, "c": 7.293, "beta": 93.5}, "sites": [["Ag", "2a", 0, 0, 0], ["Ba", "2c", 0, 0, 0.5], ["Ba", "4i", 0.3318, 0, 0.1657], ["Nb", "4i", 0.3383, 0, 0.6694], ["O", "2d", 0, 0.5, 0.5], ["O", "4f", 0.25, 0.25, 0.5], ["O", "4i", 0.1952, 0, 0.8164], ["O", "8j", 0.0743, 0.2591, 0.1888]], "relaxed_in": "r²SCAN", "starting_structure": "a calculated one from the Alexandria database"}, "values": {"neel_temperature_K": null}, "ground_state": {"method": "r²SCAN", "program": "dft", "energy_above_hull_meV_per_atom": 24, "magnetic_order": "antiferromagnetic"}, "notes_on_the_results": {"notes": ["The fit is too poor for any of the figures below to be given as a value. Such a misfit comes from couplings of more than two spins, from orbitals that are filled differently in different orders, or from longer couplings than could be fitted.", "They are fitted to E = −Σ J e·e over pairs of unit vectors, so a positive J favours parallel spins. There are 7 couplings, out to 9.3 Å, which take in those of longer bonds. Of the couplings, 5 are too small to tell from none, and taken as none. The fit has no separate term for one bond within that reach, at 9.31 Å, so its coupling is either missing or taken in by others. The fit misses the energies by 1.4 meV per spin, where those energies span 15 meV per spin. The spins are Ag 1.0 μB, by the orders' net moments. Divalent silver is like divalent copper, for which KCuF₃ came out over four times too warm, and it has hardly been tested here.", "The chief couplings in meV, each with the first atom's number of such neighbours and how their spins lie: Ag–Ag −4.85 (2 at 5.78 Å, opposed), −2.50 (2 at 9.15 Å, opposed).", "All of one atom's couplings add up to: Ag +14.7 meV. In such a sum each counts as positive where it favours this order. In the model, parallel spins lie 15 meV per spin above this order, with the structure held.", "In the model this order is stable against every small turn, so no spiral, canting or other order lies lower.", "In a classical Monte Carlo (UppASD) it orders at 23 K, against 57 K in mean field. In one direction its order has next to no stiffness, since its layers or chains are hardly coupled or since couplings cancel, and a lone layer or chain of such spins never quite orders. So the Monte Carlo's figure is only an estimate: the temperature at which the order spreads across the finite sample that was simulated, or across one of its layers. Whether and where the real crystal orders would depend on its anisotropy and on quantum fluctuations, which are left out. The Curie–Weiss temperature is −57 K for these classical spins.", "Magnons, by UppASD's linear spin-wave theory without anisotropy: their band is 29 meV wide, and long waves travel at 26 km/s in the fastest direction. The long waves' speed in the slowest direction couldn't be settled.", "The remaining notes are on the crystal's structure and ground state.", "The crystal's relaxation began in space group P-3m1 with 15 atoms in the primitive cell, and didn't keep that symmetry.", "Without a U, the gap in r²SCAN of a compound with moments on an open d shell can be several times too narrow."]}, "run_times": {"this_property": ["r²SCAN single point, 21 runs (spin-polarised): from 27 s (30 atoms, 60 k-points) to 74 s (60 atoms, 36 k-points) on 16 vCPUs (AMD EPYC), summing to 16 min.", "UppASD, classical Heisenberg Monte Carlo temperature scan with the model's ground state and spin waves (2 spins and 4 couplings per cell, supercells of some thousands of spins): 53 s on 16 vCPUs (AMD EPYC).", "Together these used 4.5 vCPU-hours."]}}